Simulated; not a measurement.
{"material": "amorphous Ge₅₀Se₅₀", "family": "infrared chalcogenide glasses", "design": {"base": "Se", "second": "Ge", "second_percent": 50, "third": null, "third_percent": 0, "fourth": null, "fourth_percent": 0}, "nominal_atomic_percent": {"Ge": 50.0, "Se": 50.0}, "method": "One cell of this glass, which learned potentials quenched from the melt and DFT then relaxed. One cell's values scatter about the glass's. The melts were cooled under a load, which was chosen to bring six trial glasses near their measured densities. So fast a quench leaves more disorder than a real glass has, and the composition may really crystallise or unmix. VASP then calculated the cells in r²SCAN+rVV10 at one k-point, without spin. A cell counts as relaxed if no force is over 0.15 eV/Å. A learned potential proposes how the ions follow a strain or a field, and directions in which it slides are pinned. That can leave one cell's modulus a fifth too high. The moduli are Voigt's averages, an upper bound. Neighbours are counted within 0.4 Å of the sum of their covalent radii but not across four-membered rings, and their means are over the atoms. The mean bond length averages each kind of bond's median. The formation energy is from the elements' crystals and molecules, whose runs had their own cutoff and k-meshes, with no correction. The electrons' responses are plain r²SCAN's. The spectrum is of independent electrons on a finer mesh, with the empty bands raised by HSE06's shift. Tauc's line is fitted where α is 100,000 to 400,000 per cm. The index is at 1550 nm, from that spectrum alone. The index leaves out the defects' absorption, below the Tauc gap or under 0.25 eV in r²SCAN. A nearly gapless cell's index can be a fifth from the others'.", "check_against_measurements": {"summary": "Against measurements on chalcogenide films and glasses, this method's mean error, and its root-mean-square error in a change, were: density 3% low and 4% (32 cases, and 1 with no value); Young's modulus 14% low and 20% (32 cases); index 7% high and 11% (18 cases); dielectric constant κ 4% high and 24% (8 cases, and 2 with no value); Tauc gap 22% low and 29% (27 cases). Over amorphous materials of all sorts, they were 1% high and 2% for 50 bond lengths, and 1% high and 13% for 53 coordination numbers. Between like materials the Tauc gap did no better than predicting no change. There were too few cases to judge dielectric constant κ. No formation energy or thermal conductivity was compared.", "properties": {"density": {"bar": "met", "least_change_taken_as_resolved": "10%"}, "Young's modulus": {"bar": "missed, with an error in a change of 20%, against a bar of 13% and 44% for predicting no change", "least_change_taken_as_resolved": "22%"}, "refractive index": {"bar": "missed, with an error in a change of 11%, against a bar of 3.5% and 22% for predicting no change", "least_change_taken_as_resolved": "13%"}, "mean bond length": {"bar": "missed, with an error in a change of 2.7% among films, against a bar of 2% and 22% for predicting no change", "least_change_taken_as_resolved": "4%"}, "mean coordination number": {"bar": "missed, with an error in a change of 13% (15% among films), against a bar of 10% and 69% for predicting no change", "least_change_taken_as_resolved": "17%"}}, "failed": {"Tauc gap, between like materials": "an error in a change of 29%, against a bar of 9% and 24% for predicting no change"}}, "atoms_in_the_cell": {"Ge": 50, "Se": 50}, "density_g_per_cm3": 4.799, "youngs_modulus_gpa": 32.359, "mean_coordination": 3.0, "mean_bond_length_angstrom": 2.481, "formation_energy_ev_per_atom": -0.113, "bulk_modulus_gpa": 23.934, "shear_modulus_gpa": 12.693, "failures": [], "structure_from_the_learned_potential": {"cubic_cell_side_angstrom": 13.79, "positions_angstrom": {"Ge": [[2.479, 2.963, 8.908], [13.77, 4.547, 0.829], [3.306, 2.242, 1.488], [5.271, 11.845, 1.472], [13.228, 11.981, 11.992], [2.228, 7.928, 8.792], [0.942, 1.972, 10.756], [12.755, 1.149, 9.525], [5.055, 7.431, 1.078], [13.365, 4.597, 3.327], [9.598, 2.962, 0.263], [1.333, 4.303, 5.268], [0.703, 12.892, 7.298], [8.092, 3.707, 12.123], [12.943, 2.156, 1.048], [3.225, 5.897, 7.597], [13.321, 10.655, 7.259], [12.796, 10.081, 1.003], [0.923, 9.831, 11.674], [8.214, 8.001, 8.02], [4.789, 8.624, 3.643], [10.736, 10.984, 7.154], [3.954, 2.123, 6.995], [2.902, 5.508, 11.954], [11.529, 4.518, 11.267], [0.244, 10.029, 4.94], [6.13, 12.119, 7.301], [8.885, 0.399, 10.429], [2.57, 10.544, 13.689], [3.215, 11.167, 10.144], [3.894, 13.444, 7.0], [5.936, 3.825, 13.427], [0.53, 6.865, 3.536], [10.238, 3.115, 2.8], [8.486, 6.3, 13.133], [6.513, 4.175, 5.378], [8.534, 9.676, 0.783], [6.232, 0.135, 12.766], [9.689, 5.054, 7.78], [6.807, 1.847, 2.638], [11.366, 9.063, 11.161], [11.149, 6.698, 10.088], [7.169, 10.591, 10.963], [8.408, 12.83, 8.332], [10.65, 2.306, 10.186], [5.39, 9.658, 7.383], [10.511, 10.779, 3.676], [7.317, 12.356, 4.607], [1.037, 0.061, 12.481], [2.469, 9.67, 3.583]], "Se": [[4.239, 2.232, 12.889], [1.619, 8.203, 1.865], [9.177, 12.562, 2.935], [2.468, 6.422, 4.929], [2.391, 13.304, 9.053], [8.511, 12.508, 12.146], [6.062, 8.297, 9.222], [1.007, 0.618, 1.02], [5.506, 0.198, 3.721], [2.892, 7.94, 11.078], [2.356, 4.47, 1.337], [7.605, 7.384, 1.51], [11.525, 11.819, 13.594], [0.125, 4.096, 11.657], [10.661, 9.017, 2.021], [10.099, 13.249, 6.703], [8.735, 6.14, 9.763], [2.762, 11.644, 2.168], [11.666, 6.358, 7.764], [8.428, 2.416, 4.317], [11.931, 1.482, 3.139], [5.728, 3.92, 2.085], [13.347, 1.18, 7.192], [6.912, 1.715, 10.866], [3.975, 4.587, 9.832], [9.619, 9.609, 5.541], [2.191, 12.844, 5.404], [9.835, 2.741, 7.897], [5.532, 12.196, 9.815], [5.321, 6.024, 12.602], [10.873, 5.28, 13.507], [9.142, 10.6, 9.121], [7.897, 0.84, 0.826], [13.758, 8.993, 9.031], [12.176, 12.65, 9.938], [1.026, 4.563, 7.738], [3.041, 2.687, 4.868], [5.629, 7.927, 5.768], [9.168, 8.565, 12.322], [6.202, 2.792, 7.375], [6.368, 10.465, 3.202], [12.667, 11.791, 3.949], [12.719, 8.08, 4.768], [8.271, 5.828, 6.085], [3.011, 9.949, 7.665], [4.94, 9.732, 13.599], [11.272, 1.442, 13.245], [13.098, 8.314, 12.822], [11.049, 5.125, 3.782], [3.167, 12.698, 12.514]]}}, "structure_relaxed_by_dft": {"cubic_cell_side_angstrom": 13.791, "positions_angstrom": {"Ge": [[2.47, 3.023, 8.89], [0.043, 4.449, 0.746], [3.263, 1.911, 1.471], [5.311, 11.72, 1.425], [13.171, 11.992, 12.025], [2.237, 7.965, 8.759], [0.948, 1.938, 10.677], [12.755, 1.036, 9.473], [5.054, 7.294, 1.311], [13.321, 4.625, 3.195], [9.495, 2.958, 0.264], [1.358, 4.272, 5.158], [0.827, 12.828, 7.265], [7.984, 3.758, 12.114], [12.893, 2.13, 0.963], [3.204, 5.899, 7.59], [13.359, 10.657, 7.146], [12.87, 10.068, 0.934], [0.892, 9.799, 11.642], [8.126, 8.191, 8.111], [4.836, 8.677, 3.675], [10.805, 10.583, 7.415], [4.024, 2.259, 7.009], [2.839, 5.613, 11.994], [11.449, 4.486, 11.204], [0.332, 10.067, 4.878], [6.124, 12.112, 7.498], [8.831, 0.495, 10.33], [2.429, 10.518, 0.008], [3.227, 11.194, 10.2], [4.05, 13.567, 6.974], [5.851, 3.82, 13.457], [0.606, 6.843, 3.486], [10.199, 3.182, 2.76], [8.484, 6.313, 13.191], [6.578, 4.247, 5.327], [8.518, 9.675, 0.792], [6.145, 0.225, 12.71], [9.671, 5.16, 7.702], [6.777, 1.853, 2.677], [11.338, 9.07, 11.148], [11.13, 6.705, 10.063], [7.099, 10.822, 11.301], [8.458, 12.698, 8.388], [10.672, 2.298, 10.018], [5.352, 9.672, 7.407], [10.599, 10.838, 3.704], [7.414, 12.353, 4.702], [1.03, 0.04, 12.44], [2.504, 9.649, 3.582]], "Se": [[4.16, 2.218, 12.843], [1.79, 8.076, 1.82], [9.188, 12.602, 2.988], [2.526, 6.419, 4.91], [2.493, 13.321, 9.016], [8.579, 12.739, 12.152], [5.946, 8.33, 9.28], [0.962, 0.538, 1.01], [5.581, 0.19, 3.882], [2.914, 7.996, 11.084], [2.323, 4.166, 1.547], [7.675, 7.351, 1.6], [11.446, 11.718, 13.613], [0.054, 4.079, 11.527], [10.73, 9.092, 1.985], [10.185, 12.942, 6.829], [8.69, 6.198, 9.72], [2.804, 11.657, 2.209], [11.629, 6.496, 7.71], [8.447, 2.446, 4.315], [11.869, 1.497, 3.057], [5.685, 3.919, 2.111], [13.361, 1.071, 7.141], [6.847, 1.79, 10.804], [3.921, 4.682, 9.881], [9.757, 9.515, 5.458], [2.366, 12.893, 5.404], [9.955, 2.838, 7.734], [5.509, 12.317, 9.921], [5.274, 6.015, 12.621], [10.885, 5.266, 13.473], [8.835, 10.559, 9.498], [7.809, 0.836, 0.822], [13.765, 8.928, 8.882], [12.066, 12.576, 9.959], [0.975, 4.542, 7.64], [3.167, 2.732, 4.843], [5.631, 7.937, 5.806], [9.107, 8.555, 12.304], [6.271, 2.96, 7.39], [6.446, 10.458, 3.257], [12.759, 11.866, 3.901], [12.81, 8.117, 4.651], [8.311, 5.897, 5.964], [3.003, 9.991, 7.617], [4.806, 9.592, 13.784], [11.19, 1.479, 13.145], [13.096, 8.248, 12.777], [11.028, 5.228, 3.68], [3.147, 12.636, 12.545]]}}, "run_times": ["melt and quench on a learned NEP in LAMMPS, and an anneal on PET-MAD-S 1.6, 6 runs (100 atoms): 1,397 to 1,467 s each on 4 vCPUs (AMD EPYC).", "r²SCAN+rVV10 relaxation in VASP, 6 runs (100 atoms): 383 to 1,181 s each on 16 vCPUs (AMD EPYC, Intel Xeon).", "r²SCAN response to a field in VASP, 4 runs (100 atoms): 1,326 to 2,323 s each on 16 vCPUs (AMD EPYC, Intel Xeon).", "r²SCAN+rVV10 force constants in VASP, 4 runs (100 atoms): 348 to 622 s each on 16 vCPUs (AMD EPYC, Intel Xeon).", "r²SCAN+rVV10 elastic constants in VASP, 6 runs (100 atoms): 581 to 1,309 s each on 16 vCPUs (Intel Xeon).", "HSE06 levels in VASP, 4 runs (100 atoms): 147 to 205 s each on 16 vCPUs (AMD EPYC, Intel Xeon).", "r²SCAN optical spectrum in VASP, 4 runs (100 atoms): 354 to 462 s each on 16 vCPUs (AMD EPYC, Intel Xeon)."]}